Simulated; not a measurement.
{"formula": "Bi4Ti3O12", "space_group": "I4/mmm", "property": "Seebeck coefficient against doping and temperature", "of": {"carriers": "electrons"}, "method": {"name": "Boltzmann equation at a constant relaxation time, on HSE06's bands with spin–orbit coupling, as our own script fitted them to its levels and r²SCAN's", "program": "The DFT code and BoltzTraP2 26.3.1", "known_error": "In our only tests with gaps over 1 eV in r²SCAN, on three oxides and TiCoSb, whose gaps reach 2.2 eV, it fell short of all 14 measured coefficients, typically by a third. Our checks add no k-points between the lines that a note describes, so a value can occasionally be off by several times what they show, above all where many bands cross near an edge, as in a supercell."}, "notes": ["Each mass is that of one parabolic band with as many electrons and the same conductivity or Seebeck coefficient.", "While one sign of carrier conducts, the coefficient depends on how the relaxation time changes with energy, and not on its length. The second set of values has scattering in proportion to the density of states, which in doped crystals missed measurements by more, nearly always falling short, and sometimes had the wrong sign.", "Doping only moves the Fermi level in the static crystal's bands, which is crude at 10²¹ per cm³. Phonon drag and polarons are left out, and whether the crystal can be so doped or so heated isn't calculated.", "The remaining notes are on the crystal's structure and ground state.", "The gap in r²SCAN is typically 20 to 30% too narrow, by our tests.", "With spin–orbit coupling a gap in r²SCAN is usually too narrow, so it needn't be nearer the real one than the gap without."], "caution": "Some of these results are doubtful; see the notes after them.", "values": {"net_doping_per_cm3": [1e+18, 1e+19, 1e+20, 1e+21], "seebeck_coefficient_microvolt_per_K": {"300 K": [-412, -223, -67, -38], "600 K": [-502, -306, -129, -65], "900 K": [-566, -369, -190, -90]}, "seebeck_coefficient_with_scattering_by_density_of_states_microvolt_per_K": {"300 K": [-349, -167, -51, -19], "600 K": [-449, -255, -84, -21], "900 K": [-501, -305, -121, -22]}, "seebeck_coefficient_by_axis_microvolt_per_K": {"a": {"300 K": [-422, -233, -72, -37], "600 K": [-511, -314, -133, -64], "900 K": [-572, -375, -193, -89]}, "c": {"300 K": [-358, -162, 33, -62], "600 K": [-414, -215, -14, -112], "900 K": [-465, -267, -90, -143]}}, "conductivity_over_relaxation_time_1e18_per_ohm_m_s": {"300 K": [0.052, 0.5, 4.2, 32], "600 K": [0.044, 0.44, 3.8, 31], "900 K": [0.039, 0.39, 3.6, 29]}, "conductivity_over_relaxation_time_by_axis_1e18_per_ohm_m_s": {"a": {"300 K": [0.065, 0.65, 6.1, 48], "600 K": [0.061, 0.6, 5.6, 46], "900 K": [0.055, 0.55, 5.2, 42]}, "c": {"300 K": [0.024, 0.21, 0.52, 1.8], "600 K": [0.012, 0.11, 0.42, 1.9], "900 K": [0.0066, 0.061, 0.34, 1.9]}}, "fermi_level_above_the_conduction_band_bottom_eV": {"300 K": [-0.06, 0.01, 0.13, 0.47], "600 K": [-0.17, -0.05, 0.11, 0.46], "900 K": [-0.32, -0.14, 0.08, 0.43]}, "conductivity_mass_in_electron_masses": {"300 K": [0.55, 0.56, 0.67, 0.87], "600 K": [0.64, 0.65, 0.73, 0.91], "900 K": [0.72, 0.73, 0.79, 0.98]}, "seebeck_mass_in_electron_masses": {"300 K": [0.53, 0.54, 0.5, 1.3], "600 K": [0.54, 0.54, 0.53, 1.1], "900 K": [0.58, 0.59, 0.63, 1.1]}, "highest_power_factor_over_relaxation_time_1e10_W_per_m_K2_s": {"300 K": 4.9, "600 K": 14, "900 K": 24}, "doping_at_that_power_factor_per_cm3": {"300 K": 9e+20, "600 K": 8e+20, "900 K": 9e+20}, "seebeck_coefficient_at_that_power_factor_microvolt_per_K": {"300 K": -43, "600 K": -73, "900 K": -97}, "with_a_coefficient_of_at_least_100_microvolt_per_K": {"highest_power_factor_over_relaxation_time_1e10_W_per_m_K2_s": {"300 K": 3.0, "600 K": 6.5, "900 K": 24}, "doping_at_that_power_factor_per_cm3": {"300 K": 3e+19, "600 K": 7e+19, "900 K": 8e+20}, "seebeck_coefficient_at_that_power_factor_microvolt_per_K": {"300 K": -143, "600 K": -158, "900 K": -101}}, "gap_of_these_bands_eV": 2.37}, "structure": {"cell": {"a": 3.811, "c": 32.764}, "sites": [["Bi", "4e", 0, 0, 0.2886], ["Bi", "4e", 0, 0, 0.4332], ["Ti", "2a", 0, 0, 0], ["Ti", "4e", 0, 0, 0.128], ["O", "4c", 0, 0.5, 0], ["O", "4d", 0, 0.5, 0.25], ["O", "4e", 0, 0, 0.0598], ["O", "4e", 0, 0, 0.1822], ["O", "8g", 0, 0.5, 0.1156]], "relaxed_in": "r²SCAN", "starting_structure": "a calculated one from the Materials Project"}, "ground_state": {"method": "r²SCAN", "program": "dft", "energy_above_hull_meV_per_atom": 58, "magnetic_order": "none"}, "notes_on_the_results": {"notes": ["The bands are r²SCAN's, corrected by a fit to HSE06's own levels at 48 k-points. Near the edges the fit misses a point that is left out of it by about 7 meV, on average.", "The bands have a gap of 2.37 eV, against a gap of 1.54 eV in r²SCAN with spin–orbit coupling.", "The sums count the calculated bands' states within 1.2 eV of the band edges, with BoltzTraP2's limit on the Fermi function's argument (fd._FD_XMAX) set to 60. For the second set, our script finds the mean squared velocity at each energy in bins of 0.005 meV, on up to eight randomly shifted k-meshes.", "BoltzTraP2 interpolated the bands from 354 k-points that symmetry leaves distinct, and misses further points near the edges by about 1 meV. The crystal's lattice planes lie up to 16.4 Å apart, so each k-point near a band edge was put on a line of 16 across the zone, at right angles to those planes. As a check, the sums were repeated with lines of half as many, and with a Fourier series that is smoother from one line to the next, each time with other random shifts. That changes the given tables of Seebeck coefficients and conductivities by 5% or less, with a coefficient's size taken as at least 86 μV/K and at most 500.", "The values without an axis are for grains of all orientations side by side. It can conduct under 5% as well along c as it does at best, so the coefficient there is of little use.", "The highest power factor is sought among the dopings of 10¹⁷ to 10²¹ per cm³ that give the coefficient the carriers' own sign, and leave the Fermi level within 0.5 eV of the gap. At 300, 600 and 900 K its coefficient is under 100 μV/K in size, so the carriers' own conduction of heat would leave a poor thermoelectric.", "The remaining notes are on the crystal's structure and ground state.", "The crystal lies 58 meV per atom above another structure of this formula, one from the Materials Project in space group Pc."]}, "run_times": {"this_property": ["r²SCAN+SOC single point with band energies, 10 runs (19 atoms, 49 k-points): from 10 s (bands at 6 k-points) to 42 s (bands at 68 k-points) on 16 vCPUs, summing to 4.4 min.", "Gaussian-process model of a hybrid's correction to the bands, 4 runs: 1 to 2 s each on 4 vCPUs (AMD EPYC), summing to 5 s.", "HSE06+SOC single point with band energies, 6 runs (19 atoms, 25 k-points, light settings): from 69 s (bands at 6 k-points) to 1.7 min (bands at 9 k-points) on 32 vCPUs (AMD EPYC), summing to 7.9 min.", "BoltzTraP2, band interpolation and Boltzmann transport, 3 runs (19 atoms, 12 bands): from 20 s (196 irreducible k-points) to 33 s (354 irreducible k-points) on 4 vCPUs (AMD EPYC), summing to 86 s.", "Together these used 5.5 vCPU-hours."]}}